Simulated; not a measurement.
{"formula": "SiC", "space_group": "P6_3mc", "property": "point defect", "of": {"defect": "Ba on C's site", "site": ["C", "2b", "1/3", "2/3", 0.4381]}, "method": {"name": "HSE06 supercell at one k-point, with the atoms relaxed from where r²SCAN left them after a search in PBEsol, and corrected for its size, with r²SCAN's changes of energy in a larger supercell of 184 atoms", "program": "VASP 6.6.1, with our DFT code for the band gap and the permittivities, and pydefect 0.10.1 for the correction", "known_error": "This sort of defect wasn't checked systematically, but donors' levels deeper than 0.1 eV were 0.3 eV from measured ones on average, and anion vacancies' 0.5 eV; those tests had no larger supercell and no relaxation in the hybrid. This method failed a later check on impurities of many sorts, though it would have passed without the cases in Ge. It missed 11 of 52 measured levels, and we allowed at most a fifth. With each missed one put at a band edge, it was off by 17% of the gap on average, and a guess of mid-gap by 24%. That leaves out 54 more, which it hadn't settled or hadn't been run for. Of the 33 in hosts other than Ge it missed 2, and was off by 9%, against that guess's 24%."}, "notes": ["No charge more positive than +4 was calculated, though it may reach one, so a level may be missing. Each charge's spin was chosen at a k-point that splits degenerate levels, and in PBEsol unless another came close there, so a higher one may be the true one. Only the nearest neighbours are listed, so longer bonds may be left out. An element's sites are numbered in the order in which the structure lists them.", "The remaining notes are on the crystal's structure and ground state.", "A crystal with this formula and space group has been made, but this one began from another, predicted structure, and needn't have the same arrangement of atoms.", "The gap in r²SCAN is typically 20 to 30% too narrow, by our tests."], "caution": "Some of these results are doubtful; see the notes after them.", "structure": {"cell": {"a": 3.078, "c": 10.076}, "sites": [["Si", "2a", 0, 0, 0], ["Si", "2b", "1/3", "2/3", 0.2501], ["C", "2a", 0, 0, 0.1874], ["C", "2b", "1/3", "2/3", 0.4381]], "relaxed_in": "r²SCAN", "starting_structure": "a calculated one from the Alexandria database"}, "values": {"host_band_gap_eV": 3.14, "stable_charges": [4, 3, 2, 1, 0, -1, -2], "further_charges_may_be_stable": true, "transition_levels": [{"charges": "+4/+3", "above_valence_band_eV": 0.59, "below_conduction_band_eV": 2.55}, {"charges": "+3/+2", "above_valence_band_eV": 1.01, "below_conduction_band_eV": 2.13}, {"charges": "+2/+1", "above_valence_band_eV": 1.86, "below_conduction_band_eV": 1.29}, {"charges": "+1/0", "above_valence_band_eV": 2.03, "below_conduction_band_eV": 1.11}, {"charges": "0/-1", "above_valence_band_eV": 2.36, "below_conduction_band_eV": 0.79}, {"charges": "-1/-2", "above_valence_band_eV": 2.64, "below_conduction_band_eV": 0.5}], "capture_of_a_carrier": {"charge_before": 1, "captures": "hole", "zero_phonon_line_eV": 1.86, "relaxation_energy_eV": 0.19, "mean_phonon_energy_meV": 80, "huang_rhys_factor": 2.3, "classical_barrier_to_nonradiative_capture_eV": 3.74, "emission_peak_if_radiative_eV": 1.67, "emission_width_at_300_K_eV": 0.3}}, "ground_state": {"method": "r²SCAN", "program": "our DFT code", "energy_above_hull_meV_per_atom": 0, "magnetic_order": "none"}, "notes_on_the_results": {"notes": ["Charges from +4 to −2 were calculated, in a supercell of 96 atoms whose images lie 10.1 Å apart. There, at one mean-value k-point, away from Γ, VASP relaxed 48 defect structures with PBEsol, and then, with r²SCAN, the best at each charge that the defect held. A relaxation stops, often at its first step in the second functional, once it is predicted to gain under 4 meV more in the first or 8 meV in the second, and that gain is counted. One that runs out of steps may have up to 50 meV left. The size correction (after Kumagai and Oba) uses a static permittivity of 9.8 to 10.4 by axis. Each of two sites of C had its own search through the charges. The numbers here are for the site C2, on which the defect costs least in r²SCAN, to within 0.05 eV, at a charge of 0.", "VASP then relaxed the perfect cell and seven of the defect's structures in HSE06, on the same lattice. The perfect cell's atoms hardly moved. The valence-band top is the perfect cell's highest level, moved by r²SCAN's step from its k-point to the true top, and the gap of 3.1 eV is HSE06's by our DFT code.", "With r²SCAN, VASP also relaxed the states that are stable or nearly so in a larger supercell, of 184 atoms whose images lie 13.0 Å apart, and corrected them likewise. That changed their energies by +0.23 eV at +4, +0.10 eV at +3, −0.02 eV at +2, +0.06 eV at +1, 0.00 eV at 0, −0.19 eV at −1 and −0.42 eV at −2. HSE06 wasn't run in that cell, and its energies at those charges are given the same changes. A still larger cell might move a level by up to as much again, either way.", "As the Fermi level rises through the gap, the defect's charge goes from +4 to +3, then +2, then +1, then 0, then −1, then −2. (+4/+3) lies 0.59 eV above the valence-band top and 2.55 eV below the conduction-band bottom. (+3/+2) lies 1.01 eV above the valence-band top and 2.13 eV below the conduction-band bottom. (+2/+1) lies 1.86 eV above the valence-band top and 1.29 eV below the conduction-band bottom. (+1/0) lies 2.03 eV above the valence-band top and 1.11 eV below the conduction-band bottom. (0/−1) lies 2.36 eV above the valence-band top and 0.79 eV below the conduction-band bottom. (−1/−2) lies 2.64 eV above the valence-band top and 0.50 eV below the conduction-band bottom.", "Counting from the valence-band top, the study from r²SCAN's energies, in the same gap, has (+4/+3) at 0.60 eV; (+3/+2) at 1.06 eV; (+2/+1) at 1.95 eV; (+1/0) at 2.12 eV; (0/−1) at 2.45 eV; (−1/−2) at 2.74 eV.", "At a charge of −2, it has 4 Si at 2.80 Å and 12 C at 3.08 to 3.16 Å, where C had 4 Si at 1.89 Å and 12 C at 3.08 Å, and 4 Si atoms have moved 0.9 Å away from the defect's site. At a charge of −1, with one unpaired electron and 43% of the atoms' spin on one Si, it has 4 Si at 2.77 to 2.80 Å and 12 C at 3.07 to 3.19 Å, where C had 4 Si at 1.89 Å and 12 C at 3.08 Å, and 4 Si atoms have moved 0.9 Å away from the defect's site. At a charge of 0, with two unpaired electrons and 47% of the atoms' spin on three Si, it has 4 Si at 2.77 Å and 12 C at 3.08 to 3.16 Å, where C had 4 Si at 1.89 Å and 12 C at 3.08 Å, and 4 Si atoms have moved 0.9 Å away from the defect's site. At a charge of +1, with three unpaired electrons and 48% of the atoms' spin on four Si, it has 4 Si at 2.77 Å and 12 C at 3.10 to 3.13 Å, where C had 4 Si at 1.89 Å and 12 C at 3.08 Å, and 4 Si atoms have moved 0.9 Å away from the defect's site. At a charge of +2, with two unpaired electrons and 58% of the atoms' spin on four Si, it has 4 Si at 2.76 Å and 12 C at 3.09 to 3.15 Å, where C had 4 Si at 1.89 Å and 12 C at 3.08 Å, and 4 Si atoms have moved 0.9 Å away from the defect's site.", "The defect's own relaxation in HSE06 gained 0.03 eV at +4, 0.03 eV at +3, 0.02 eV at +2, 0.02 eV at +1, 0.03 eV at 0, 0.01 eV at −1 and 0.02 eV at −2.", "At a charge of +1 the defect can capture a hole from the valence-band top, which frees 1.86 eV. The atoms then move, by 0.5 amu^½ Å in mass-weighted distance, and give 0.19 eV to phonons, so the emission peaks at 1.67 eV. Of that relaxation, 0.09 eV is the correction for the cell's size, mostly for the ions' polarisation beyond it. The motion and its forces are only those within the cell. By the forces that set off that motion, the phonons' mean energy is 80 meV, and so the Huang–Rhys factor is 2.3. That makes the band 0.29 eV wide at half its height in the cold, and 0.30 eV at 300 K. The two states' parabolas cross 3.7 eV up, which is the classical barrier to capture without light. Any error in HSE06's gap passes into these energies. Stiff modes rule the phonons' mean energy, so the Huang–Rhys factor is a lower bound. In our one test, HSE06 put the emission of C in GaN 0.6 eV too low.", "The levels on the other site are only for information, and are from r²SCAN's energies in the first supercell, counted from HSE06's valence-band top. On C1 it costs 0.12 eV less in mid-gap, and has (+4/+3) at 0.85 eV; (+3/+2) at 1.70 eV; (+2/+1) at 2.22 eV; (+1/0) at 2.61 eV.", "In r²SCAN another spin lay about as low at a charge of +4 and +1. The hybrid wasn't run with that spin, so such a charge may be more stable than it seems here.", "The charge +1 is stable by only 0.08 eV, which is within this method's error, so it may not be stable at all. HSE06 often makes so wide a gap too narrow, by a few tenths of an eV or, in the widest, by over 2 eV, so levels may lie further from one edge or both than is given, and one just inside the true gap may be missed.", "The functionals r²SCAN, HSE06 and DD-RSH-CAM agree that this defect can turn positive (a donor level) or negative (an acceptor level), and that it is stable at a charge of +4, +3, +2, +1, 0, −1 and −2. A level counts here however deep it is, and needn't dope the crystal. Further charges may be stable in each. Of the levels that can be compared, (−1/−2) differs most: r²SCAN, HSE06 and DD-RSH-CAM put it 87%, 84% and 83% of the way up their gaps, and differ by 4% of the gap. These results aren't independent: each hybrid starts from r²SCAN's structures and spins and tries no other charge, and r²SCAN takes HSE06's band edges.", "Across a series of dopants on C's site in this crystal, r²SCAN, HSE06 and DD-RSH-CAM mostly agree on the trend of the levels that all three give as values. Among 26 dopants, 612 pairs of those levels have the same charges and lie at least 5% of the gap apart in some functional, and all three put 551 of these pairs in the same order. That leaves out any level that one of them doesn't settle, on which they may agree less. On whether a dopant can turn positive, negative, both or neither anywhere in the gap, they agree for 20 of the 24 whose stable charges all three give."]}, "run_times": {"this_property": ["Our DFT code, r²SCAN single point (8 atoms, 192 k-points): 10 s on 4 vCPUs (Intel Xeon).", "Our DFT code, HSE06 single point with band energies (8 atoms, 192 k-points, bands at 2 k-points): 10 s on 16 vCPUs (Intel Xeon).", "Our DFT code, r²SCAN single point with band energies (8 atoms, 300 k-points, bands at 4 k-points): 7 s on 4 vCPUs (Intel Xeon).", "Our DFT code, r²SCAN DFPT Γ-point phonons, permittivity and Born charges with their ground state (8 atoms, 192 k-points, further k-points of its own for the field's response): 13 s on 16 vCPUs (Intel Xeon).", "pydefect, finite-size charge corrections, 67 runs: 2 to 4 s each on 4 vCPUs, summing to 2.5 min.", "Its runs, timed or not, include those on the perfect crystal, and the semilocal search for the defect's structures."]}}